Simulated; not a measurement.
{"formula": "CaMoSbO6", "space_group": "C2/c", "property": "Mössbauer parameters", "of": {"nucleus": "121Sb"}, "method": {"name": "r²SCAN", "program": "dft", "known_error": "In our tests its isomer shifts missed 16 measured ones by 0.5 mm/s on average, and its quadrupole couplings missed 83 measured ones of various elements, three of them Sb's, by 10% in the median."}, "notes": ["The parameters are for atoms at rest. Velocities are for the γ ray of 37.13 keV. They are calculated without the U, on the structure and in the magnetic order that r²SCAN+U gave. The coupling is eQVzz, for the ground level's tabulated quadrupole moment Q of −543 mb (Stone, IAEA, INDC(NDS)-0833, 2021).", "The hyperfine field rests on the calculated magnetic order, leaves out its orbital and dipolar parts, and isn't given as a value. At Sb in Pd₂MnSb it was 15% too large (Phys. Rev. C 13, OSTI 7362589).", "The isomer shift is against InSb, from the density at the nucleus by a straight line that is fitted to the measured shifts of 16 sites. In our tests that line put InSb itself at +0.47 mm/s, and not at zero. How well it ranks similar crystals hasn't been tested.", "Spin–orbit coupling is left out, which can move the gradients at and beside Sb. In our tests it moved some heavy elements' by next to nothing, and Bi's in Bi₂Se₃ by over half.", "The gradients are those of the magnetic state, whose order, uneven filling of the orbitals or slight distortion can give a site a gradient or an asymmetry that the structure's symmetry forbids.", "The remaining notes are on the crystal's structure and ground state.", "The gap in r²SCAN+U may be too narrow, but a U on Mo or W can also open a gap in a crystal that is really a metal.", "r²SCAN+U can choose the wrong magnetic order, or give one to a crystal that really has none.", "A U can give moments to a compound with one d electron that really has none, as it does the metal SrVO₃, and VO₂, whose ions really pair.", "With a U, an order of the d orbitals can distort a crystal far more than it really does."], "caution": "The crystal's structure or ground state is in some doubt; see the notes after the results.", "structure": {"cell": {"a": 5.164, "b": 9.353, "c": 9.93, "beta": 91.25}, "sites": [["Ca", "4a", 0, 0, 0], ["Mo", "4e", 0, 0.3372, 0.25], ["Sb", "4e", 0, 0.6599, 0.25], ["O", "8f", 0.1274, 0.4955, 0.1408], ["O", "8f", 0.1843, 0.1799, 0.141], ["O", "8f", 0.1903, 0.1902, 0.6434]], "relaxed_in": "r²SCAN+U (U = 2.7 eV on Mo)", "starting_structure": "a calculated one from the Alexandria database"}, "values": {"sites": {"Sb": {"isomer_shift_mm_per_s": 7.02, "quadrupole_coupling_mm_per_s": 5.72, "Vzz_1e21_V_per_m2": -13.0, "asymmetry": 0.38, "Vzz_axis": "towards a neighbouring O", "contact_hyperfine_field_T": null}}}, "ground_state": {"method": "r²SCAN+U", "program": "dft", "energy_above_hull_meV_per_atom": 101, "magnetic_order": "antiferromagnetic"}, "notes_on_the_results": {"notes": ["At Sb the calculation gives a contact hyperfine field of size 53.0 T.", "By Löwdin's projections, Sb's valence shell holds 1.02 s and 1.74 p electrons, of which the p orbital along the axis of Vzz holds 0.59 electrons, and the two across it 0.58 each on average. These counts move charge from anions to cations, so they compare only between sites with like neighbours, and to about 0.03 electron. In our tests an imbalance of under 0.2 electron followed the gradient poorly. In a few test crystals an s electron was worth about −19 mm/s of shift, and a p electron +1.", "The remaining notes are on the crystal's structure and ground state.", "The crystal's relaxation began in space group P-31c with 18 atoms in the primitive cell, and didn't keep that symmetry.", "The electrons with a U may settle in several states, and this is the lowest that a search found in this cell."]}, "run_times": {"this_property": ["r²SCAN single point, 3 runs (36 atoms, spin-polarised): from 39 s (24 k-points) to 89 s (84 k-points) on 16 vCPUs (AMD EPYC), summing to 3.5 min.", "r²SCAN single point with electric field gradients (36 atoms, 84 k-points, spin-polarised): 98 s on 16 vCPUs (AMD EPYC).", "Together these used 83 vCPU-minutes."]}}